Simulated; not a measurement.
{"formula": "LaAg(SeO4)2", "space_group": "P-1", "property": "surface energy and band edges", "of": {"face": "(0 0 1)", "termination": "O, with O at 0.68 Å and O at 1.20 Å beneath it as cut"}, "method": {"name": "r²SCAN on a slab, with HSE06 for the band edges that are marked so", "program": "dft", "known_error": "In our tests on ten faces, ionisation energies were on average 0.4 eV off in HSE06 and 0.8 in r²SCAN, and up to 1.1 and 1.7 too low (MgO), and seven faces' affinities 0.3 and 0.4 eV off on average, and up to 0.9 and 1.2; the surface energy is untested."}, "notes": ["The band edges are the crystal's own, and leave out the face's states in the gap.", "The cut breaks 4.1 Ag–O (2.52 Å) and 4.1 La–O (2.51 Å) bonds per nm², for the two new faces together.", "The slab is bare and stoichiometric. A learned potential (PET-OMat) chose its cut and starting positions, from which r²SCAN relaxed it, with its middle held. A reconstruction may have been missed.", "The remaining notes are on the crystal's structure and ground state.", "r²SCAN puts Cu's and Ag's filled d levels too high, so such a compound's gap is typically 0.8 to 1.5 eV too narrow, and can close."], "values": {"surface_energy_J_per_m2": 0.32, "ionisation_energy_eV": 7.27, "electron_affinity_eV": 4.4, "ionisation_energy_hse06_eV": 8.28, "electron_affinity_hse06_eV": 3.99, "gap_at_face_eV": 2.71, "filled_surface_states_above_valence_top_eV": 0.16, "tensile_surface_stress_averaged_over_directions_N_per_m": 0.8, "outer_atoms_move_out_from_slab_middle_A": {"O": -0.24}}, "structure": {"cell": {"a": 6.705, "b": 7.208, "c": 7.426, "alpha": 81.69, "beta": 82.12, "gamma": 89.16}, "sites": [["Ag", "2i", 0.0679, 0.1867, 0.2106], ["La", "2i", 0.3552, 0.6953, 0.304], ["Se", "2i", 0.1344, 0.3143, 0.715], ["Se", "2i", 0.4303, 0.7863, 0.7906], ["O", "2i", 0.0012, 0.8509, 0.345], ["O", "2i", 0.0325, 0.5183, 0.2562], ["O", "2i", 0.255, 0.241, 0.8897], ["O", "2i", 0.2833, 0.8052, 0.9831], ["O", "2i", 0.2867, 0.7879, 0.6271], ["O", "2i", 0.3209, 0.3883, 0.5492], ["O", "2i", 0.4061, 0.0394, 0.264], ["O", "2i", 0.4412, 0.4077, 0.1812]], "relaxed_in": "r²SCAN", "starting_structure": "a guess, made by putting other elements into another crystal's structure, and relaxing or resizing it with learned potentials", "slab": {"atoms": 72, "thickness_A": 21.8, "surface_cell": {"a": 6.7, "b": 7.21, "gamma": 89.2}}}, "ground_state": {"method": "r²SCAN", "program": "dft", "energy_above_hull_meV_per_atom": 0, "magnetic_order": "none"}, "notes_on_the_results": {"notes": ["Another cut of this face gives 0.36 J/m²."]}, "run_times": {"this_property": ["The learned potential PET-OMat, first guess at the structure, which DFT may not use (24 atoms): 11 s on 4 vCPUs (AMD EPYC).", "The learned potential PET-OMat, screening and relaxations of candidate slabs, 3 runs (at most 128 atoms): from 4.1 min (1 face) to 16 min (14 faces) on 16 vCPUs (AMD EPYC), summing to 25 min.", "r²SCAN relaxation in a fixed cell, 8 runs (cell with vacuum): from 4.6 min (48 atoms, 9 k-points, 8 steps) to 19 min (120 atoms, 6 k-points, 6 steps) on 16 vCPUs, summing to 70 min.", "r²SCAN single point, 15 runs: from 11 s (24 atoms, 36 k-points) to 3.5 min (120 atoms, 6 k-points, cell with vacuum) on 16 vCPUs, summing to 12 min.", "r²SCAN single point with band energies, 5 runs: from 14 s (24 atoms, 36 k-points, bands at 1 k-point) to 35 min (120 atoms, 6 k-points, bands at 17 k-points, cell with vacuum) on 16 vCPUs (AMD EPYC), summing to 44 min.", "r²SCAN single point with band energies (24 atoms, 3×3×3 k-mesh, bands at 1 k-point): 37 s on 4 vCPUs (Intel Xeon).", "HSE06 single point, 4 runs: from 4.7 min (24 atoms, 36 k-points) to 19 min (48 atoms, 4 k-points, cell with vacuum) on 16 vCPUs, summing to 56 min.", "HSE06 single point (72 atoms, 4 k-points, cell with vacuum): 58 min on 32 vCPUs (Intel Xeon).", "Together these used 86 vCPU-hours.", "These runs were for 4 cuts of its faces together."]}}